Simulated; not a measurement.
{"formula": "SrCaTiNbO6", "space_group": "F-43m", "property": "band gap", "method": {"name": "HSE06, without phonons or spin–orbit coupling", "program": "dft", "known_error": "In our tests HSE06 left no gap in two magnets that are measured to have one of about 1 eV or more."}, "notes": ["The calculation keeps the crystal's symmetry, so it could miss a gap that needs orbitals or charges to order, or atoms to pair.", "The remaining notes are on the crystal's structure and ground state.", "r²SCAN+U can choose the wrong magnetic order, or give one to a crystal that really has none."], "caution": "The crystal's structure or ground state is in some doubt; see the notes after the results.", "structure": {"cell": {"a": 7.904}, "sites": [["Sr", "4a", 0, 0, 0], ["Ca", "4b", 0.5, 0.5, 0.5], ["Ti", "4c", 0.25, 0.25, 0.25], ["Nb", "4d", 0.75, 0.75, 0.75], ["O", "24g", 0.0018, 0.25, 0.25]], "relaxed_in": "r²SCAN+U (U = 1.4 eV on Ti)", "starting_structure": "a calculated one from the Materials Project"}, "values": {"band_gap_eV": 0.0}, "ground_state": {"method": "r²SCAN+U", "program": "dft", "energy_above_hull_meV_per_atom": 53, "band_gap_eV": 0.0, "magnetic_order": "ferromagnetic", "kind_of_order_is_decided_in_this_method": false}, "notes_on_the_results": {"notes": ["Neither spin has a gap at the Fermi level in HSE06.", "The remaining notes are on the crystal's structure and ground state.", "The magnetic order is undecided, since the lowest states are too close to rank with confidence.", "The crystal comes out as a metal with its U, which suits insulators: a U favours moments, and an order of charges or orbitals that would open a gap can be missed."]}, "run_times": {"this_property": ["HSE06 single point with band energies (10 atoms, 5×5×5 k-mesh, bands at 7 k-points, spin-polarised): 39 s on 16 vCPUs (AMD EPYC).", "PBEsol+U single point (10 atoms, 3×3×3 k-mesh, spin-polarised): 5 s on 4 vCPUs (AMD EPYC).", "HSE06 single point (10 atoms, 5×5×5 k-mesh, spin-polarised): 27 s on 16 vCPUs (AMD EPYC).", "Together these used 18 vCPU-minutes."]}}